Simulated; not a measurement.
{"formula": "CoMnP2O7", "space_group": "P1", "property": "phonon spectrum", "method": {"name": "harmonic phonons by finite displacements in r²SCAN+U", "program": "The DFT code for the forces and phonopy 4.13 for the dynamical matrices, with our own scripts for the force constants, their interpolation and the sums", "known_error": "In our tests of r²SCAN on magnetic insulators, mostly with a U, the highest optical frequency at Γ, without any longitudinal shift, was typically 1% from the measured one and at worst 35% (17 crystals), and the entropy, which lacks the spins' part, up to 22% too low (4). Those tests had phonopy's usual interpolation, and not this one, which hasn't been tested against measurement. It's least sure for the softest sound waves, which it can make too stiff or too soft, and so for the displacements, above all in layers, chains or molecules."}, "notes": ["The force constants are from frozen waves at 8 distinct wavevectors, on a superlattice that is at least 9 Å across.", "The LO–TO splitting is from Born charges and ε∞ found by perturbation theory with PBEsol+U, on the crystal as relaxed in PBEsol+U, with a U of 3.32 eV on Co and 3.9 eV on Mn, so the longitudinal modes and the highest frequency are less sure than the rest.", "The optical frequencies at Γ are without the shift of the longitudinal modes.", "On a superlattice under 10 Å across the displacements may be off by 5% or more, since it has few of the long waves on which they rest.", "The sums over the modes are given whether or not the crystal survives to each temperature, and leave out anharmonicity, thermal expansion and the spins' part.", "An instability between the calculated wavevectors could be missed, as could a weak one to a uniform strain.", "The Debye temperature is that of a Debye spectrum with the same mean frequency, and can lie far from the usual one, which rests on the sound waves.", "Wavevectors q are in the reciprocal axes of the conventional cell.", "The remaining notes are on the crystal's structure and ground state.", "In our tests on oxides, the gap in r²SCAN with a U missed measured ones by 0.5 eV on average, and was about as often too wide as too narrow.", "r²SCAN+U can choose the wrong magnetic order, or give one to a crystal that really has none.", "With a U, an order of the d orbitals can distort a crystal far more than it really does."], "caution": "Some of these results are doubtful; see the notes after them.", "structure": {"cell": {"a": 4.523, "b": 5.331, "c": 5.371, "alpha": 104.15, "beta": 97.62, "gamma": 97.77}, "sites": [["Co", "1a", 0, 0, 0], ["Mn", "1a", 0.0083, 0.3798, 0.6178], ["P", "1a", 0.411, 0.9018, 0.5361], ["P", "1a", 0.5932, 0.4679, 0.1055], ["O", "1a", 0.2167, 0.7808, 0.7037], ["O", "1a", 0.2377, 0.0511, 0.3769], ["O", "1a", 0.2931, 0.315, 0.9415], ["O", "1a", 0.4991, 0.6512, 0.3523], ["O", "1a", 0.7135, 0.0638, 0.6866], ["O", "1a", 0.7689, 0.6305, 0.96], ["O", "1a", 0.7861, 0.2983, 0.2243]], "relaxed_in": "r²SCAN+U (U = 2.3 eV on Co and 1.7 eV on Mn)", "starting_structure": "a calculated one from the Open Quantum Materials Database"}, "values": {"has_imaginary_modes": false, "highest_frequency_cm-1": 1219, "optical_frequencies_at_gamma_cm-1": [96, 129, 139, 157, 176, 191, 202, 211, 269, 285, 306, 342, 366, 386, 404, 421, 495, 512, 522, 523, 559, 565, 710, 930, 1031, 1068, 1070, 1086, 1093, 1109], "highest_longitudinal_frequency_at_gamma_cm-1": 1208, "frequencies_at_zone_boundary_cm-1": {"q = (1/2, 0, 1/2)": [48, 104, 111, 119, 135, 169, 173, 183, 206, 224, 228, 258, 269, 298, 318, 342, 387, 402, 429, 438, 514, 552, 556, 566, 586, 702, 941, 1029, 1066, 1084, 1102, 1118, 1158], "q = (1/2, 1/2, 0)": [66, 96, 109, 128, 135, 165, 169, 185, 206, 228, 230, 252, 269, 304, 317, 344, 386, 402, 428, 437, 514, 552, 558, 566, 584, 702, 942, 1028, 1068, 1083, 1104, 1116, 1160], "q = (0, 1/2, 0)": [69, 91, 104, 122, 138, 153, 183, 189, 193, 224, 237, 240, 256, 296, 317, 362, 397, 404, 446, 460, 513, 518, 562, 575, 599, 704, 953, 1033, 1071, 1086, 1095, 1114, 1169], "q = (1/2, 1/2, 1/2)": [69, 97, 107, 117, 133, 141, 162, 168, 187, 193, 219, 276, 287, 320, 332, 354, 371, 411, 416, 448, 516, 521, 548, 555, 579, 720, 941, 1028, 1072, 1081, 1102, 1118, 1140], "q = (0, 1/2, 1/2)": [78, 112, 126, 130, 147, 166, 171, 174, 207, 222, 235, 251, 266, 272, 308, 380, 391, 416, 430, 468, 509, 513, 530, 545, 596, 723, 948, 1031, 1055, 1065, 1103, 1106, 1184], "q = (0, 0, 1/2)": [84, 93, 98, 119, 137, 145, 182, 186, 197, 220, 233, 239, 256, 303, 319, 360, 401, 402, 450, 461, 514, 518, 561, 575, 598, 704, 955, 1032, 1067, 1088, 1095, 1115, 1165], "q = (1/2, 0, 0)": [86, 112, 127, 138, 142, 151, 155, 207, 219, 231, 235, 247, 252, 263, 315, 370, 385, 411, 418, 467, 513, 523, 552, 566, 567, 712, 952, 1026, 1064, 1076, 1088, 1089, 1219]}, "dispersion_cm-1": {"(ζ, 0, 0)": {"ζ = 0": [0, 0, 0, 106, 130, 140, 159, 177, 201, 203, 214, 284, 304, 330, 345, 366, 386, 404, 421, 495, 518, 523, 529, 559, 565, 710, 934, 1031, 1069, 1082, 1093, 1103, 1208], "ζ = 1/4*": [73, 82, 102, 120, 126, 148, 159, 178, 201, 212, 224, 268, 280, 310, 335, 377, 380, 400, 418, 485, 516, 522, 542, 558, 570, 711, 942, 1028, 1067, 1083, 1085, 1097, 1214], "ζ = 1/2": [86, 112, 127, 138, 142, 151, 155, 207, 219, 231, 235, 247, 252, 263, 315, 370, 385, 411, 418, 467, 513, 523, 552, 566, 567, 712, 952, 1026, 1064, 1076, 1088, 1089, 1219]}, "(0, ζ, 0)": {"ζ = 0": [0, 0, 0, 98, 132, 139, 170, 177, 198, 204, 211, 274, 286, 324, 342, 366, 386, 404, 427, 495, 517, 523, 543, 564, 603, 710, 950, 1035, 1070, 1083, 1091, 1109, 1172], "ζ = 1/4*": [57, 66, 92, 115, 127, 142, 162, 182, 199, 208, 223, 260, 281, 307, 330, 372, 388, 398, 438, 478, 516, 520, 554, 569, 602, 706, 952, 1034, 1071, 1084, 1093, 1111, 1170], "ζ = 1/2": [69, 91, 104, 122, 138, 153, 183, 189, 193, 224, 237, 240, 256, 296, 317, 362, 397, 404, 446, 460, 513, 518, 562, 575, 599, 704, 953, 1033, 1071, 1086, 1095, 1114, 1169]}, "(0, 0, ζ)": {"ζ = 0": [0, 0, 0, 103, 130, 139, 165, 179, 191, 205, 215, 278, 285, 319, 342, 366, 386, 404, 428, 496, 517, 523, 543, 562, 604, 710, 953, 1033, 1068, 1084, 1091, 1109, 1168], "ζ = 1/4*": [58, 68, 95, 114, 124, 143, 160, 176, 198, 212, 219, 259, 282, 307, 331, 371, 390, 398, 439, 480, 517, 519, 554, 567, 603, 707, 954, 1033, 1068, 1086, 1093, 1111, 1167], "ζ = 1/2": [84, 93, 98, 119, 137, 145, 182, 186, 197, 220, 233, 239, 256, 303, 319, 360, 401, 402, 450, 461, 514, 518, 561, 575, 598, 704, 955, 1032, 1067, 1088, 1095, 1115, 1165]}}, "density_of_states": {"bin_width_cm-1": 100, "percent_of_modes": [6, 21, 15, 12, 8, 15, 0, 3, 0, 3, 12, 6, 0]}, "mean_frequency_cm-1": 480, "mean_frequency_by_element_cm-1": {"Co": 196, "Mn": 179, "P": 643, "O": 517}, "debye_temperature_of_the_mean_frequency_K": 920, "widest_gap_cm-1": 206, "branch_groups": [{"branches": 20, "range_cm-1": [0, 497], "kinetic_energy_percent": {"O": 60, "Co": 15, "Mn": 15, "P": 10}}, {"branches": 5, "range_cm-1": [507, 626], "kinetic_energy_percent": {"O": 72, "P": 26}}, {"branches": 1, "range_cm-1": [697, 724], "kinetic_energy_percent": {"P": 58, "O": 41}}, {"branches": 1, "range_cm-1": [930, 988], "kinetic_energy_percent": {"O": 86, "P": 14}}, {"branches": 1, "range_cm-1": [1023, 1037], "kinetic_energy_percent": {"O": 79, "P": 21}}, {"branches": 5, "range_cm-1": [1055, 1219], "kinetic_energy_percent": {"O": 65, "P": 35}}], "zero_point_energy_meV_per_atom": 89.2, "vibrational_free_energy_meV_per_atom": {"50 K": 89, "100 K": 88, "200 K": 80, "298 K": 65, "600 K": -10, "1000 K": -162}, "vibrational_entropy_J_per_K_mol_atoms": {"50 K": 1.0, "100 K": 4.2, "200 K": 11.1, "298 K": 17.0, "600 K": 30.5, "1000 K": 42.1}, "isochoric_heat_capacity_J_per_K_mol_atoms": {"50 K": 2.5, "100 K": 7.0, "200 K": 13.0, "298 K": 16.6, "600 K": 21.6, "1000 K": 23.6}, "isochoric_specific_heat_at_298_K_J_per_g_K": 0.633, "mean_on_site_force_constant_N_per_m": {"Co": 160, "Mn": 134, "P": 998, "O": 359}, "rms_displacement_along_one_axis_at_298_K_Å": {"Co": 0.077, "Mn": 0.091, "P": 0.066, "O": 0.097}, "rms_displacement_along_one_axis_at_0_K_Å": {"Co": 0.042, "Mn": 0.047, "P": 0.039, "O": 0.059}, "rms_displacement_by_axis_at_298_K_Å": {"Co": {"a": 0.082, "b": 0.077, "c": 0.074}, "Mn": {"a": 0.106, "b": 0.083, "c": 0.087}, "P": {"a": 0.064, "b": 0.068, "c": 0.069}, "O": {"a": 0.096, "b": 0.097, "c": 0.098}}}, "ground_state": {"method": "r²SCAN+U", "program": "dft", "energy_above_hull_meV_per_atom": 2, "magnetic_order": "antiferromagnetic"}, "notes_on_the_results": {"notes": ["For the interpolation, each force constant, apart from the dipoles' part, which is summed by Ewald's method, is shared among its pair's periodic images, with weights that fall as the seventh power of their distance, and the shares are then adjusted to meet Born and Huang's conditions of rotational invariance and zero stress. That leaves the modes at the superlattice's own wavevectors as they were calculated.", "The zone's boundary is listed only where a wave doubles the cell. The softest mode there has 72% of its kinetic energy on O, 14% on P and 10% on Co. O moves furthest.", "The forces are those of its calculated antiferromagnetic order at 0 K.", "Its d or f orbitals are ordered, and how its modes split depends on which of their states the search found.", "The dispersion's lines are in the reciprocal axes of the conventional cell, and run from Γ up to the wave that doubles the primitive cell. A point with * is interpolated, which is least sure for the lowest branches, and can make a real mode imaginary, or an imaginary one real. At ζ = 0 the longitudinal modes have their shift for that direction. On a superlattice under 10 Å across, a low mode with * can be off by half or more, as one was in our test of HfVGe.", "The remaining notes are on the crystal's structure and ground state.", "The crystal's structure is within 0.1 Å of space group C2.", "The crystal's relaxation began in space group C2 with 11 atoms in the primitive cell, and didn't keep that symmetry."]}, "run_times": {"this_property": ["r²SCAN+U single point, 298 runs (spin-polarised): from 15 s (22 atoms, 64 k-points) to 85 s (44 atoms, 32 k-points) on 16 vCPUs, summing to 3.1 h.", "PBEsol+U single point, 3 runs (22 atoms, spin-polarised): from 12 s (48 k-points) to 32 s (168 k-points) on 16 vCPUs (AMD EPYC), summing to 57 s.", "PBEsol+U single point, 2 runs (22 atoms, 24 k-points, spin-polarised, light settings): 16 to 17 s each on 4 vCPUs (AMD EPYC).", "PBEsol+U search for the lowest filling of the orbitals, 2 runs (22 atoms, 12 k-points, spin-polarised, light settings): 19 to 70 s each on 4 vCPUs (AMD EPYC).", "PBEsol+U relaxation (22 atoms, 48 k-points, spin-polarised, 8 steps): 27 s on 16 vCPUs (AMD EPYC).", "PBEsol+U single point with band energies, 2 runs (22 atoms, 168 k-points, spin-polarised): 31 s (bands at 29 k-points) and 52 s (bands at 156 k-points) on 16 vCPUs (AMD EPYC).", "PBEsol+U DFPT permittivity and Born charges with their ground state (22 atoms, 60 k-points, spin-polarised): 6.3 min on 16 vCPUs (AMD EPYC).", "phonopy, phonon spectrum and thermal properties from given force constants (11 atoms): 5 s on 4 vCPUs (AMD EPYC).", "phonopy, phonon spectrum and thermal properties from given force constants (11 atoms): 43 s on 1 vCPU (Intel Xeon).", "phonopy, phonon density of states from given force constants (11 atoms): 18 s on 1 vCPU (Intel Xeon).", "phonopy, phonon dispersion from given force constants (11 atoms): 1 s on 1 vCPU (Intel Xeon).", "Together these used 53 vCPU-hours."]}}